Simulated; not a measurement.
{"formula": "Zr6MoRh5", "space_group": "Cmmm", "property": "plasma frequency and Fermi velocity", "method": {"name": "r²SCAN", "program": "The DFT code and BoltzTraP2 26.3.1", "known_error": "In our tests on 28 metals, its plasma frequencies missed the measured ones by 13% in the median and were mostly too high, most of all in the magnets Fe and FeSn, at 1.7 and 2.6 times the measured."}, "notes": ["BoltzTraP2 interpolated the bands from 2940 irreducible k-points. The sums over the Fermi surface are at 300 K, without spin–orbit coupling. The plasma frequency is Drude's, unscreened. All electrons are taken to have one mean free path λ, which isn't calculated. Correlations that make electrons heavier are left out."], "values": {"plasma_frequency_eV": 4.16, "rms_fermi_velocity_1e5_m_per_s": 4.23, "resistivity_times_mean_free_path_1e-16_ohm_m2": 12.8, "lowest_plasma_frequency_eV": 4.03, "highest_plasma_frequency_eV": 4.42, "resistivity_times_mean_free_path_along_best_axis_1e-16_ohm_m2": 11.1, "resistivity_times_mean_free_path_along_worst_axis_1e-16_ohm_m2": 14.0}, "structure": {"cell": {"a": 4.631, "b": 13.894, "c": 6.614}, "sites": [["Zr", "4k", 0, 0, 0.2498], ["Zr", "8n", 0, 0.3338, 0.2509], ["Mo", "2b", 0.5, 0, 0], ["Rh", "2c", 0.5, 0, 0.5], ["Rh", "4i", 0, 0.1682, 0], ["Rh", "4j", 0, 0.1671, 0.5]], "relaxed_in": "r²SCAN", "starting_structure": "a calculated one from the Alexandria database"}, "ground_state": {"method": "r²SCAN", "program": "dft", "energy_above_hull_meV_per_atom": 23, "magnetic_order": "none"}, "notes_on_the_results": {"notes": ["The plasma frequency is 4.42 eV along c, 4.03 along b and 4.03 along a, with a root mean square of 4.16. On their own k-mesh, these sums have 0.66 states per eV and atom at the Fermi level.", "The resistivity times λ is 11.1 × 10⁻¹⁶ Ω m² along c, 13.9 along a and 14.0 along b, with a harmonic mean of 12.8."]}, "run_times": {"this_property": ["r²SCAN single point with band energies, 13 runs (12 atoms, 192 k-points): from 12 s (bands at 72 k-points) to 32 s (bands at 735 k-points) on 16 vCPUs, summing to 5.2 min.", "BoltzTraP2, band interpolation and Boltzmann transport, 5 runs (12 atoms, 9 bands): from 2 s (72 irreducible k-points) to 46 s (2,940 irreducible k-points) on 4 vCPUs (Intel Xeon), summing to 63 s.", "Together these used 88 vCPU-minutes."]}}